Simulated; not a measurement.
{"series": "Ir adatoms on Pt(111), under strain", "what_changes": "the biaxial strain", "about": "These values are gathered from the members' own records, and the series may have further members that aren't given here. A pair of members is compared in the methods that have both. The methods disagree on it if two put it in opposite orders, each by more than any stated margin, and it's otherwise too close to tell if one is within that margin. Signs are counted likewise. A percentage is null where the mean size is within the margin. Agreement between methods doesn't show that they're right.", "quantities": [{"quantity": "barrier for hopping, in the easiest direction, in eV", "methods_and_checks": [{"for": ["3% of biaxial compression", "1.5% of biaxial compression", "1.5% of biaxial tension", "3% of biaxial tension"], "about": "Plane-wave PAW in the DFT code. Sites and paths were searched on a learned potential that was corrected to each member's first method, and were converged in every semilocal one, while any hybrid's values are single points. A barrier for hopping is the highest saddle on the lowest route that was found from the adatom's lowest site to a copy of it, less that site's energy. On flat faces, mostly of metals, r²SCAN+rVV10's barriers have a median error of 26% against 87 measurements, which misses our mark of 20%. No strained, capped, alloyed or partly covered metal was among them."}, {"for": ["no strain"], "about": "Plane-wave PAW in the DFT code. Sites and paths were searched on a learned potential that was corrected to each member's first method, and were converged in every semilocal one, while any hybrid's values are single points. A barrier for hopping is the highest saddle on the lowest route that was found from the adatom's lowest site to a copy of it, less that site's energy. On flat faces, mostly of metals, r²SCAN+rVV10's barriers have a median error of 26% against 87 measurements, which misses our mark of 20%."}], "members": [{"member": "3% of biaxial compression", "note": "Its own record lists a doubt.", "r²SCAN+rVV10": 0.178, "PBEsol": 0.219, "RPBE": 0.206}, {"member": "1.5% of biaxial compression", "note": "Its own record lists a doubt.", "r²SCAN+rVV10": 0.249, "PBEsol": 0.283, "RPBE": 0.271}, {"member": "no strain", "note": "Its own record lists a doubt.", "r²SCAN+rVV10": 0.374, "PBEsol": 0.361, "RPBE": 0.362}, {"member": "1.5% of biaxial tension", "note": "Its own record lists a doubt.", "PBEsol": 0.515, "r²SCAN+rVV10": 0.526, "RPBE": 0.493}, {"member": "3% of biaxial tension", "note": "Its own record lists a doubt.", "PBEsol": 0.668, "r²SCAN+rVV10": 0.655, "RPBE": 0.607}], "agreement": {"margin": 0.02, "all methods": {"on_each_member's_sign": {"agree": 5, "disagree": 0}, "on_each_pair's_order": {"agree": 10, "disagree": 0}}, "PBEsol against r²SCAN+rVV10": {"on_each_member's_sign": {"agree": 5, "disagree": 0}, "on_each_pair's_order": {"agree": 10, "disagree": 0}, "mean_difference": 0.0128, "mean_absolute_difference_as_percent_of_the_mean_size": 5.7, "mean_absolute_difference_in_changes_between_members_as_percent_of_their_mean_size": 12.4}, "RPBE against r²SCAN+rVV10": {"on_each_member's_sign": {"agree": 5, "disagree": 0}, "on_each_pair's_order": {"agree": 10, "disagree": 0}, "mean_difference": -0.0086, "mean_absolute_difference_as_percent_of_the_mean_size": 7.2, "mean_absolute_difference_in_changes_between_members_as_percent_of_their_mean_size": 16.8}}}, {"quantity": "adsorption energy, in eV", "methods_and_checks": ["Plane-wave PAW in the DFT code. Sites and paths were searched on a learned potential that was corrected to each member's first method, and were converged in every semilocal one, while any hybrid's values are single points. An adsorption energy is from the clean slab and the free atom, and is negative where the atom binds. Against 26 measured adsorption energies of metal atoms, nearly all on metals, r²SCAN+rVV10's median error is 26% (0.53 eV; always guessing the measured median gives 15%), and it binds too strongly in 21. That misses our mark of 10%."], "members": [{"member": "3% of biaxial compression", "note": "Its own record lists a doubt.", "r²SCAN+rVV10": -4.655, "PBEsol": -5.251, "RPBE": -3.957}, {"member": "1.5% of biaxial compression", "note": "Its own record lists a doubt.", "r²SCAN+rVV10": -4.773, "PBEsol": -5.357, "RPBE": -4.079}, {"member": "no strain", "note": "Its own record lists a doubt.", "r²SCAN+rVV10": -5.038, "PBEsol": -5.581, "RPBE": -4.309}, {"member": "1.5% of biaxial tension", "note": "Its own record lists a doubt.", "PBEsol": -5.941, "r²SCAN+rVV10": -5.337, "RPBE": -4.624}, {"member": "3% of biaxial tension", "note": "Its own record lists a doubt.", "PBEsol": -6.31, "r²SCAN+rVV10": -5.647, "RPBE": -4.917}], "agreement": {"margin": 0.02, "all methods": {"on_each_member's_sign": {"agree": 5, "disagree": 0}, "on_each_pair's_order": {"agree": 10, "disagree": 0}}, "PBEsol against r²SCAN+rVV10": {"on_each_member's_sign": {"agree": 5, "disagree": 0}, "on_each_pair's_order": {"agree": 10, "disagree": 0}, "mean_difference": -0.598, "mean_absolute_difference_as_percent_of_the_mean_size": 11.7, "mean_absolute_difference_in_changes_between_members_as_percent_of_their_mean_size": 10.2}, "RPBE against r²SCAN+rVV10": {"on_each_member's_sign": {"agree": 5, "disagree": 0}, "on_each_pair's_order": {"agree": 10, "disagree": 0}, "mean_difference": 0.713, "mean_absolute_difference_as_percent_of_the_mean_size": 14.0, "mean_absolute_difference_in_changes_between_members_as_percent_of_their_mean_size": 4.0}}}, {"quantity": "barrier for exchange with a surface atom, in eV", "methods_and_checks": [{"for": ["no strain"], "about": "Plane-wave PAW in the DFT code. Sites and paths were searched on a learned potential that was corrected to each member's first method, and were converged in every semilocal one, while any hybrid's values are single points. In an exchange the adatom takes a surface atom's place, and that atom becomes the adatom. On flat faces, mostly of metals, r²SCAN+rVV10's barriers have a median error of 26% against 87 measurements, which misses our mark of 20%."}, {"for": ["3% of biaxial tension"], "about": "Plane-wave PAW in the DFT code. Sites and paths were searched on a learned potential that was corrected to each member's first method, and were converged in every semilocal one, while any hybrid's values are single points. In an exchange the adatom takes a surface atom's place, and that atom becomes the adatom. On flat faces, mostly of metals, r²SCAN+rVV10's barriers have a median error of 26% against 87 measurements, which misses our mark of 20%. No strained, capped, alloyed or partly covered metal was among them."}], "members": [{"member": "no strain", "note": "Its own record lists a doubt.", "r²SCAN+rVV10": 1.168, "PBEsol": 1.219, "RPBE": 0.934}, {"member": "3% of biaxial tension", "note": "Its own record lists a doubt.", "PBEsol": 0.692, "r²SCAN+rVV10": 0.736}], "agreement": {"margin": 0.02, "all methods": {"on_each_member's_sign": {"agree": 2, "disagree": 0}, "on_each_pair's_order": {"agree": 1, "disagree": 0}}, "PBEsol against r²SCAN+rVV10": {"on_each_member's_sign": {"agree": 2, "disagree": 0}, "on_each_pair's_order": {"agree": 1, "disagree": 0}, "mean_difference": 0.0035, "mean_absolute_difference_as_percent_of_the_mean_size": 5.0, "mean_absolute_difference_in_changes_between_members_as_percent_of_their_mean_size": 22.0}}}]}